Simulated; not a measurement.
{"formula": "Sc2Zn3Al", "space_group": "Fmmm", "property": "relaxed structure and formation energy", "method": {"name": "r²SCAN", "program": "dft", "known_error": "On alloys and other crystals with few anions or none in our tests, it missed measured formation enthalpies by 0.05 eV per atom and volumes by 1.5% on average. Its competing phases and elements may have used one too. Put on one zero, their energies agreed within 0.13 meV per atom in nine of ten, but about one magnetic run in fifty ended in another state."}, "notes": ["A learned potential took the relaxation's first steps, and DFT finished it. No distortion of lower symmetry was looked for, except any that an order of spins or orbitals brings, so the crystal may be unstable against one.", "The hull is built from a list of measured and predicted phases of these elements, in the same method. Most of those were relaxed by a learned potential and then loosely by DFT, which in a few left the potential's cell as it was.", "In our tests the cohesive energies of 22 transition metals missed by 0.4 eV per atom on average, and a compound carries its elements' errors in proportion.", "The states at the Fermi level are averaged over about 0.1 eV.", "A label such as Sc1 counts that element's sites, in the structure's order.", "The formation energy is relative to hcp Sc (ferromagnetic in r²SCAN, unlike the real metal; the moments lower it by about 40 meV per atom), hcp Zn and fcc Al."], "caution": "Some of these results are doubtful; see the notes after them.", "structure": {"cell": {"a": 6.388, "b": 8.694, "c": 15.052}, "sites": [["Sc", "8f", 0.25, 0.25, 0.25], ["Sc", "8g", 0.2472, 0, 0], ["Zn", "8i", 0, 0, 0.1655], ["Zn", "16m", 0, 0.2489, 0.0826], ["Al", "8i", 0, 0, 0.3335]], "relaxed_in": "r²SCAN", "before_relaxation": {"source": "a calculated one from the Alexandria database", "space_group": "Fmmm", "cell": {"a": 6.402, "b": 8.769, "c": 15.205}, "sites": [["Sc", "8f", 0.25, 0.25, 0.25], ["Sc", "8g", 0.2478, 0, 0], ["Zn", "8i", 0, 0, 0.1658], ["Zn", "16m", 0, 0.2495, 0.0828], ["Al", "8i", 0, 0, 0.3333]]}}, "values": {"formation_energy_eV_per_atom": -0.44, "energy_above_hull_meV_per_atom": 8, "cohesive_energy_eV_per_atom": 3.12, "band_gap_eV": 0.0, "states_at_fermi_level_per_eV_per_atom": 0.53, "unenhanced_sommerfeld_coefficient_mJ_per_K2_per_mol_of_atoms": 1.26, "density_g_per_cm3": 4.97, "volume_Å3_per_atom": 17.42, "magnetic_order": "ferromagnetic", "kind_of_order_is_decided_in_this_method": true, "net_moment_μB_per_formula_unit": 0.62, "dimensions_of_bonding": 3, "is_polar": false, "nearest_neighbours_Å": {"Zn–Zn": 2.49, "Zn–Al": 2.52, "Sc–Zn": 2.95, "Sc–Al": 2.98}, "neighbours": {"Sc1": "4 Al at 2.98 Å, 8 Zn at 2.98 Å and 2 Sc at 3.19 Å", "Sc2": "10 Zn (6 at 2.95 and 4 at 2.99 Å), 2 Al at 2.98 Å and 2 Sc at 3.16 and 3.23 Å", "Zn1": "2 Zn at 2.50 Å, 3 Al (1 at 2.53 and 2 at 3.19 Å) and 6 Sc (2 at 2.95 and 4 at 2.98 Å)", "Zn2": "4 Zn (1 at 2.49, 1 at 2.50 and 2 at 3.19 Å), 1 Al at 2.52 Å and 6 Sc (2 at 2.95, 2 at 2.98 and 2 at 2.99 Å)", "Al": "5 Zn (2 at 2.52, 1 at 2.53 and 2 at 3.19 Å) and 6 Sc at 2.98 Å"}, "lowest_mixture_of_other_formulas": [{"formula": "ScZn2", "space_group": "P6/mmm", "share_of_atoms": 0.5, "formation_energy_eV_per_atom": -0.407, "structure_is_by_analogy": true}, {"formula": "ScZnAl", "space_group": "P6_3mc", "share_of_atoms": 0.5, "formation_energy_eV_per_atom": -0.489, "structure_is_from": "our own calculations"}], "energy_above_that_mixture_meV_per_atom": 8}, "notes_on_the_results": {"notes": ["Another structure of this formula, one built by analogy with a form of Sc₂Ni₃Al, in space group P6_3/mmc, lies 1 meV per atom above the crystal, which counts as a tie, and its volume is about 3% smaller.", "The relaxed crystal is itself among the listed phases, one from Alexandria.", "DFT often gives a metal weak moments that the real one lacks, so this one's may not be real."]}, "run_times": {"relaxation_and_ground_state": ["The learned potential PET-MAD, first guess at the structure, which DFT may not use (12 atoms): 13 s on 4 vCPUs (AMD EPYC).", "r²SCAN single point, 7 runs (12 atoms): from 11 s (189 k-points, light settings) to 47 s (192 k-points, spin-polarised, light settings) on 4 vCPUs (AMD EPYC), summing to 2.9 min.", "r²SCAN single point, 16 runs: from 13 s (24 atoms, 96 k-points, spin-polarised, light settings) to 40 s (12 atoms, 504 k-points, spin-polarised) on 16 vCPUs (AMD EPYC), summing to 6.5 min.", "r²SCAN relaxation, 3 runs (12 atoms): from 19 s (504 k-points, 5 steps) to 56 s (504 k-points, spin-polarised, 4 steps) on 16 vCPUs (AMD EPYC), summing to 97 s.", "r²SCAN single point with band energies (12 atoms, 504 k-points, bands at 195 k-points, spin-polarised): 32 s on 16 vCPUs (AMD EPYC).", "Together these used 2.5 vCPU-hours."]}}